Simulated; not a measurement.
{"formula": "Sc6CN2S3", "space_group": "C2/m", "property": "plasma frequency and Fermi velocity", "method": {"name": "r²SCAN", "program": "The DFT code and BoltzTraP2 26.3.1", "known_error": "In our tests on 28 metals, its plasma frequencies missed the measured ones by 13% in the median and were mostly too high, most of all in the magnets Fe and FeSn, at 1.7 and 2.6 times the measured."}, "notes": ["BoltzTraP2 interpolated the bands from 366 irreducible k-points. The sums over the Fermi surface are at 300 K, without spin–orbit coupling. The plasma frequency is Drude's, unscreened. All electrons are taken to have one mean free path λ, which isn't calculated. Correlations that make electrons heavier are left out."], "values": {"plasma_frequency_eV": 4.0, "rms_fermi_velocity_1e5_m_per_s": 5.53, "resistivity_times_mean_free_path_1e-16_ohm_m2": 17.7, "lowest_plasma_frequency_eV": 3.15, "highest_plasma_frequency_eV": 4.43, "resistivity_times_mean_free_path_along_best_axis_1e-16_ohm_m2": 14.9, "resistivity_times_mean_free_path_along_worst_axis_1e-16_ohm_m2": 26.3}, "structure": {"cell": {"a": 5.888, "b": 10.189, "c": 6.156, "beta": 108.59}, "sites": [["Sc", "4i", 0.2651, 0, 0.7943], ["Sc", "8j", 0.2352, 0.1667, 0.2062], ["C", "2a", 0, 0, 0], ["N", "4g", 0, 0.3333, 0], ["S", "2d", 0, 0.5, 0.5], ["S", "4h", 0, 0.1665, 0.5]], "relaxed_in": "r²SCAN", "starting_structure": "a calculated one from the Alexandria database"}, "ground_state": {"method": "r²SCAN", "program": "dft", "energy_above_hull_meV_per_atom": 29, "magnetic_order": "none"}, "notes_on_the_results": {"notes": ["The plasma frequency is 4.43 eV along b, 4.30 at 5° from a and 3.15 at 5° from the normal to the ab plane, with a root mean square of 4.00. On their own k-mesh, these sums have 0.29 states per eV and atom at the Fermi level.", "The resistivity times λ is 14.9 × 10⁻¹⁶ Ω m² along b, 15.6 at 4° from a and 26.3 at 4° from the normal to the ab plane, with a harmonic mean of 17.7."]}, "run_times": {"this_property": ["r²SCAN single point with band energies, 3 runs (12 atoms, 256 k-points): from 12 s (bands at 129 k-points) to 22 s (bands at 320 k-points) on 16 vCPUs (AMD EPYC), summing to 48 s.", "BoltzTraP2, band interpolation and Boltzmann transport, 2 runs (12 atoms, 3 bands): 4 s (129 irreducible k-points) and 4 s (366 irreducible k-points) on 4 vCPUs (AMD EPYC).", "Together these used 13 vCPU-minutes."]}}